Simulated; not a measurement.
{"formula": "GaBO3", "space_group": "R-3c", "property": "relaxed structure and ground state", "method": {"name": "r²SCAN", "program": "dft", "in_general": "The crystal is relaxed with density functional theory in a plane-wave PAW code, using r²SCAN, a meta-GGA functional, with spin. DFT starts from a learned potential's guess (PET-MAD or PET-OMat) where that lies near the starting structure, and from the starting structure too where the guess goes far. A few collinear magnetic orders are tried wherever a moment survives, and the relaxation keeps the starting symmetry unless such an order lowers it. All this is at 0 K, for perfectly ordered crystals, without zero-point energy, spin–orbit coupling, a Hubbard U or long-range dispersion forces."}, "values": {"volume_Å3_per_atom": 8.57, "density_g_per_cm3": 4.98, "formation_energy_eV_per_atom": -2.343, "cohesive_energy_eV_per_atom": 5.85, "band_gap_eV": 5.03, "least_direct_gap_eV": 5.03, "magnetic_order": "none"}, "structure": {"cell": {"a": 4.572, "c": 14.198}, "sites": [["Ga", "6b", 0, 0, 0], ["B", "6a", 0, 0, 0.25], ["O", "18e", 0.301, 0, 0.25]], "relaxed_in": "r²SCAN", "starting_structure": "a measured one from the Crystallography Open Database", "before_relaxation": {"space_group": "R-3c", "cell": {"a": 4.566, "c": 14.176}, "sites": [["Ga", "6b", 0, 0, 0], ["B", "6a", 0, 0, 0.25], ["O", "18e", 0.302, 0, 0.25]]}}, "measured": ["Measured at 100 K: a = 4.566 Å and c = 14.176 Å (Wang et al., Crystals, 2015; COD 1520321). The relaxed volume is 0.4% larger. In the measured cell, the relaxed fractional coordinates put every atom within 0.01 Å of its measured place."], "notes_on_the_results": {"notes": ["Relaxed GaBO₃: space group R-3c, 10 atoms in the primitive cell, 8.57 Å³ per atom, 4.98 g/cm³", "Neighbours: Ga has 6 O at 1.99 Å [GaO₆ octahedron]. B has 3 O at 1.38 Å. O has 1 B at 1.38 Å and 2 Ga at 1.99 Å. The shortest Ga–Ga distance is 3.55 Å.", "Formation energy: −2.343 eV per atom, from α-Ga (space group Cmce), α-rhombohedral B (space group R-3m) and O₂ molecules.", "Magnetism: no moments survive from a start with parallel spins.", "Band gap (r²SCAN): 5.03 eV, direct, at Γ."]}, "run_times": {"this_calculation": ["r²SCAN single point, 2 runs (10 atoms): 9 s (100 k-points, spin-polarised) and 15 s (448 k-points) on 4 vCPUs.", "r²SCAN relaxation (10 atoms, 100 k-points, 5 steps): 7 s on 4 vCPUs (Intel Xeon Platinum 8259CL).", "r²SCAN single point with band energies, 2 runs (10 atoms, 100 k-points): 7 s (bands at 90 k-points) and 7 s (bands at 14 k-points) on 4 vCPUs (Intel Xeon).", "Together these used 3.0 vCPU-minutes."]}}